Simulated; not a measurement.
{"formula": "Cu2MnSiS4", "space_group": "Pmn2_1", "property": "surface energy and band edges", "of": {"face": "(0 1 0)", "termination": "2 S, with 2 Cu at 0.08 Å beneath it as cut"}, "method": {"name": "r²SCAN on a slab, with HSE06 for the band edges that are marked so", "program": "dft", "known_error": "Magnets with a gap are untested, and on ten faces of other crystals ionisation energies were on average 0.8 eV too low in r²SCAN and 0.4 eV off in HSE06, and up to 1.7 and 1.1 too low."}, "notes": ["The slab was started in the crystal's magnetic order, and no other was tried at the face.", "The moments are sizes, for each element's outermost atoms, however deep those lie. Each is within a sphere whose radius is about 0.4 of its atom's shortest bond, so a change in that bond at the face changes the value by that alone.", "The cut breaks 8.7 Cu–S (2.32 Å) bonds per nm², for the two new faces together.", "The slab's atoms weren't shaken in DFT, so any distortion that orders the orbitals at the face may have been missed. In our tests with a U on six faces whose ions have a choice of orbitals, shaking lowered two surface energies, by 12 and 23%.", "The slab is bare and stoichiometric. A learned potential (PET-OMat) chose its cut and starting positions, from which r²SCAN relaxed it, with its middle held. A reconstruction may have been missed.", "The remaining notes are on the crystal's structure and ground state.", "r²SCAN can choose the wrong magnetic order, or give one to a crystal that really has none."], "caution": "The crystal's structure or ground state is in some doubt; see the notes after the results.", "values": {"surface_energy_J_per_m2": 0.26, "ionisation_energy_eV": 5.29, "electron_affinity_eV": 3.63, "ionisation_energy_hse06_eV": 5.93, "electron_affinity_hse06_eV": 3.06, "gap_at_face_eV": 1.66, "tensile_surface_stress_averaged_over_directions_N_per_m": 0.2, "outer_atoms_move_out_from_slab_middle_A": {"S": 0.07}, "moment_within_spheres_of_topmost_atoms_μB": {"Mn": 4.18}, "their_moment_within_spheres_in_the_crystal_μB": {"Mn": 4.17}}, "structure": {"cell": {"a": 7.49, "b": 6.38, "c": 6.16}, "sites": [["Cu", "4b", 0.2485, 0.1764, 0], ["Mn", "2a", 0, 0.3441, 0.4913], ["Si", "2a", 0, 0.6762, 0.9909], ["S", "2a", 0, 0.3569, 0.8838], ["S", "2a", 0, 0.6904, 0.3388], ["S", "4b", 0.2312, 0.8364, 0.8696]], "relaxed_in": "r²SCAN", "starting_structure": "a calculated one from the Materials Project", "slab": {"atoms": 96, "thickness_A": 19.1, "surface_cell": {"a": 9.7, "b": 9.7, "gamma": 78.9}}}, "ground_state": {"method": "r²SCAN", "program": "dft", "energy_above_hull_meV_per_atom": 0, "magnetic_order": "antiferromagnetic"}, "notes_on_the_results": {"notes": ["The remaining notes are on the crystal's structure and ground state.", "Without a U, the gap in r²SCAN of a compound with moments on an open d shell can be several times too narrow."]}, "run_times": {"this_property": ["The learned potential PET-OMat, first guess at the structure, which DFT may not use (32 atoms): 9 s on 4 vCPUs (Intel Xeon).", "The learned potential PET-OMat, screening and relaxations of candidate slabs, 5 runs: from 11 s (at most 96 atoms) to 8.2 min (at most 197 atoms, 7 faces) on 16 vCPUs, summing to 18 min.", "r²SCAN relaxation in a fixed cell, 6 runs (spin-polarised, cell with vacuum): from 55 s (64 atoms, 4 k-points, 5 steps) to 8.8 min (192 atoms, 2 k-points, 5 steps) on 16 vCPUs (AMD EPYC), summing to 21 min.", "r²SCAN single point, 12 runs (spin-polarised): from 25 s (32 atoms, 20 k-points) to 6.0 min (192 atoms, 4 k-points, cell with vacuum) on 16 vCPUs (AMD EPYC), summing to 24 min.", "r²SCAN single point with band energies, 4 runs (spin-polarised): from 16 s (32 atoms, 16 k-points, bands at 1 k-point) to 26 min (192 atoms, 4 k-points, bands at 14 k-points, cell with vacuum) on 16 vCPUs (AMD EPYC), summing to 47 min.", "HSE06 single point (32 atoms, 16 k-points, spin-polarised): 48 s on 32 vCPUs (AMD EPYC).", "HSE06 single point, 2 runs (spin-polarised, cell with vacuum): 16 min (128 atoms, 1 k-point) and 68 min (64 atoms, 4 k-points) on 32 vCPUs (AMD EPYC).", "HSE06 single point, out of memory (96 atoms, 4 k-points, spin-polarised, cell with vacuum): 16 s on 16 vCPUs (AMD EPYC).", "Together these used 74 vCPU-hours.", "These runs were for 3 cuts of its faces together."]}}